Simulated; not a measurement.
{"formula": "Sr2ZnO3", "space_group": "Pnma", "property": "large polarons", "method": {"name": "r²SCAN, by Fröhlich's model and Feynman's solution of it, from the band masses, the Born charges and the vibrations at Γ", "program": "dft", "known_error": "In our tests on six simple semiconductors and halides, the electrons' coupling lay within 20% of the value that follows from measurements in five (listed by Devreese, arXiv:cond-mat/0004497) and was half of it in CuCl (whose measured phonon we took from memory), and holes, edges of d or f bands and compounds of Pb, Bi or Po weren't tested."}, "notes": ["Masses are in electron masses, at the polar phonons' energy from each band edge, and α is the Fröhlich coupling. The model leaves out short-range forces, which can trap a carrier whatever its α.", "The remaining notes are on the crystal's structure and ground state.", "The gap in r²SCAN is typically 20 to 30% too narrow, by our tests."], "values": {"electron_frohlich_coupling": 1.72, "electron_polaron_binding_meV": 102, "electron_polaron_mass_m_e": 0.49, "hole_frohlich_coupling": 4.63, "hole_polaron_binding_meV": 289, "hole_polaron_mass_m_e": null, "mean_longitudinal_polar_phonon_meV": 58}, "structure": {"cell": {"a": 7.223, "b": 3.485, "c": 13.917}, "sites": [["Sr", "4c", 0.0911, 0.25, 0.2175], ["Sr", "4c", 0.2197, 0.25, 0.9514], ["Zn", "4c", 0.1122, 0.25, 0.6248], ["O", "4c", 0.0195, 0.25, 0.4], ["O", "4c", 0.1656, 0.25, 0.7667], ["O", "4c", 0.3631, 0.25, 0.571]], "relaxed_in": "r²SCAN", "starting_structure": "a guess, made by putting other elements into another crystal's structure, and relaxing or resizing it with learned potentials"}, "ground_state": {"method": "r²SCAN", "program": "dft", "energy_above_hull_meV_per_atom": 6, "magnetic_order": "none"}, "notes_on_the_results": {"notes": ["ε∞ is 3.78 and ε₀ is 13.2, and 1/ε∞ − 1/ε₀, as a mean over directions, is 0.189. The longitudinal polar modes that screen most lie between 45 and 68 meV.", "Electrons, at Γ: the conductivity mass is 0.35, and α uses ⟨√m⟩² = 0.35. Summed over the polar modes, α is 1.72, and with a mean phonon of 58 meV the length √(ħ/2mω) is 13.8 Å. The polaron is bound by 102 meV, and its mass is 0.49.", "Holes, at Γ: the conductivity mass is 2.8, and α uses ⟨√m⟩² = 2.5, over 2 bands. Summed over the polar modes, α is 4.63, and with a mean phonon of 58 meV the length √(ħ/2mω) is 5.1 Å. The polaron is bound by 289 meV, and its mass is 10. The bands' mixing, which is left out, would make the polaron heavier. By direction and band, the masses run from about 0.55 to 6.3 or more, so one mass stands for them only roughly. So heavy a carrier, with so short a length, may really be a small polaron, which this model doesn't describe. The band is no ellipsoid, and by a rough estimate its warping could change the polaron's mass by over a fifth. So the polaron's mass counts as no value.", "Each band within 0.12 eV of an edge is calculated out to 0.4 Å⁻¹ from it, and interpolated smoothly between the calculated directions. The conductivity mass is from the carriers' mean squared speed in those bands, by Boltzmann's weights. Their kT is set to two fifths of the phonons' energy, so that a parabolic band's current would be carried at that energy.", "For the coupling and the range of masses, a band is taken as a parabola in each direction, which understates α and the polaron's mass where it flattens further out. Where it doesn't reach the phonons' energy, the parabola is fitted where it comes nearest to that, and is rough. In the coupling, a split-off band counts by its Boltzmann factor at 300 K, or is left out if it's over 0.04 eV away and flat in some direction. A polaron's mass is the conductivity mass times the factor that Feynman's whole solution gives for the ellipsoid that best fits its band."]}, "run_times": {"this_property": ["r²SCAN DFPT Γ-point phonons, permittivity and Born charges with their ground state (24 atoms, 30 k-points, 96-point k-mesh for the field's response in a reduced basis): 9.2 min on 16 vCPUs (AMD EPYC).", "r²SCAN single point with band energies (24 atoms, 30 k-points, bands at 49 k-points): 9 s on 16 vCPUs (AMD EPYC).", "Together these used 2.5 vCPU-hours."]}}